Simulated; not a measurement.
{"formula": "BiNi2FeO6", "space_group": "R3", "property": "effective masses", "method": {"name": "r²SCAN+U without spin–orbit coupling or phonons, as the bare bands' conductivity masses, averaged over each edge's carriers at 300 K", "program": "The DFT code and BoltzTraP2 26.3.1"}, "notes": ["A carrier's mass is the harmonic mean over directions.", "The distance to the next band is the least at one k-point, among the states within 0.1 eV of the edge.", "A density-of-states mass is that of one band with both spins which would hold as many carriers.", "Spin–orbit coupling on its heavy atoms can change the masses markedly.", "The moments are held in their order, which a real crystal may have lost at 300 K. Another order, even of nearly the same energy, can halve or double a heavy mass.", "These masses can depend strongly on the U, and with the same U two codes differed by a quarter in one of our tests. Real carriers in such a crystal may hop as small polarons, which are left out.", "Coordinates of k are in the reciprocal axes of the conventional cell.", "The remaining notes are on the crystal's structure and ground state.", "A non-collinear magnetic order, of which none was calculated, may be lower.", "In our tests on oxides, the gap in r²SCAN with a U missed measured ones by 0.5 eV on average, and was about as often too wide as too narrow.", "r²SCAN+U can choose the wrong magnetic order, or give one to a crystal that really has none."], "caution": "Some of these results are doubtful; see the notes after them.", "structure": {"cell": {"a": 5.206, "c": 14.03}, "sites": [["Bi", "3a", 0, 0, 0], ["Ni", "3a", 0, 0, 0.2051], ["Ni", "3a", 0, 0, 0.7048], ["Fe", "3a", 0, 0, 0.4975], ["O", "9b", 0.0031, 0.693, 0.1052], ["O", "9b", 0.043, 0.367, 0.2698]], "relaxed_in": "r²SCAN+U (U = 2.4 eV on Ni and 2.5 eV on Fe)", "starting_structure": "a calculated one from the Alexandria database"}, "values": {"electron_mass_mₑ": 0.38, "electron_masses_by_direction_mₑ": {"in the ab plane": 0.39, "along c": 0.38}, "electron_density_of_states_mass_mₑ": 0.23, "effective_density_of_conduction_states_at_300_K_per_cm3": 2.8e+18, "conduction_bottom_at": "Γ", "distance_to_the_next_conduction_band_of_its_spin_eV": 3.28, "distance_to_the_conduction_bottom_of_the_other_spin_eV": 0.19, "hole_mass_mₑ": 4.2, "hole_masses_by_direction_mₑ": {"in the ab plane": 4.0, "along c": 4.5}, "hole_density_of_states_mass_mₑ": 3.6, "effective_density_of_valence_states_at_300_K_per_cm3": 1.7e+20, "valence_top_at": "near k = (0, 0, 0.59)", "distance_to_the_next_valence_band_of_its_spin_eV": 0.0, "distance_to_the_valence_top_of_the_other_spin_eV": 0.09}, "ground_state": {"method": "r²SCAN+U", "program": "dft", "energy_above_hull_meV_per_atom": 26, "magnetic_order": "ferrimagnetic"}, "notes_on_the_results": {"notes": ["The gap of these bands, 0.93 eV, is well under HSE06's, 1.79, but HSE06 can overstate the gaps of such compounds, so either may be the nearer."], "on_the_method": {"known_error": "We have no test on magnets or on bands as narrow as its holes', whose masses depend strongly on the functional and the U, and whose real carriers often hop as small polarons."}}, "run_times": {"this_property": ["r²SCAN+U single point with band energies, 7 runs (10 atoms, 392 k-points, spin-polarised): from 9 s (bands at 1 k-point) to 33 s (bands at 320 k-points) on 16 vCPUs (AMD EPYC), summing to 2.4 min.", "BoltzTraP2, band interpolation and Boltzmann transport (10 atoms, 6 bands, 467 irreducible k-points): 39 s on 4 vCPUs (AMD EPYC).", "Together these used 40 vCPU-minutes."]}}